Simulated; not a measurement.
{"formula": "BiNiO3", "space_group": "R-3", "property": "Bader charges", "method": {"name": "r²SCAN+U (U = 2.4 eV on Ni), with Bader's analysis of the density", "program": "our DFT code", "known_error": "In our tests on over 100 crystals, our DFT code's and VASP's mean charges of an element differed by 0.01 e in the median, and by about 0.3 e at most, in perchlorates, where our DFT code's match a calculation with all the electrons."}, "notes": ["A Bader charge is not an oxidation state: in a salt it's usually smaller, and in an alloy it also counts how the atoms share the space.", "Our own script averages the atoms' charges, and gives any maximum of the density on a bond between two like atoms of a non-metal or metalloid to those atoms.", "Electrons between the atoms, as in an electride, count as an atom's unless the density has a maximum there.", "The values leave out spin–orbit coupling.", "The remaining notes are on the crystal's structure and ground state.", "r²SCAN+U can choose the wrong magnetic order, or give one to a crystal that really has none."], "caution": "The crystal's structure or ground state is in some doubt; see the notes after the results.", "structure": {"cell": {"a": 5.495, "c": 14.406}, "sites": [["Bi", "6c", 0, 0, 0.1351], ["Ni", "6c", 0, 0, 0.3473], ["O", "18f", 0.0235, 0.3037, 0.2541]], "relaxed_in": "r²SCAN+U (U = 2.4 eV on Ni)", "starting_structure": "a calculated one from the Open Quantum Materials Database"}, "values": {"mean_charges_e": {"Bi": 2.11, "Ni": 1.36, "O": -1.15}, "mean_basin_volumes_Å3": {"Bi": 15.8, "Ni": 9.3, "O": 12.6}}, "ground_state": {"method": "r²SCAN+U", "program": "our DFT code", "energy_above_hull_meV_per_atom": 143, "magnetic_order": "ferromagnetic", "kind_of_order_is_decided_in_this_method": false}, "notes_on_the_results": {"notes": ["The remaining notes are on the crystal's structure and ground state.", "Another structure of this formula, one from the Materials Project in space group P2_1/m, lies 110 meV per atom below the crystal.", "The magnetic order is undecided, since the lowest states are too close to rank with confidence.", "The crystal comes out as a metal with its U, which suits insulators: a U favours moments, and an order of charges or orbitals that would open a gap can be missed."]}, "run_times": {"this_property": ["Our DFT code, r²SCAN+U single point with Bader charges (10 atoms, 784 k-points, spin-polarised): 33 s on 16 vCPUs (AMD EPYC)."]}}